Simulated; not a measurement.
{"formula": "C13H14Br2Ti", "space_group": "C2/c", "property": "orbital make-up of the electronic states", "method": {"name": "r²SCAN+rVV10, with Löwdin's projections of the states", "program": "our DFT code", "known_error": "In our tests on 61 crystals, our DFT code and VASP agreed within 0.05 eV on a centre and 1 point on a share nine times in ten, but another choice of orbitals often changes a share by 10 to 60% of itself, and typically moves a centre by 0.1 eV, or by 0.3 for an early metal's d and 0.7 for a metal's p."}, "notes": ["Our DFT code projects the states on free atoms' orbitals, made orthogonal by Löwdin's method, and our own script averages over energy, so counts and shares are approximate.", "A shell's centre is the mean energy of the middle 80% of its filled states, over all its element's atoms, and its marks are the means around their 10% and 90% points. Its count includes its share of the bonds, so a formally empty shell has one too.", "Energies are from the valence-band top, and states are counted down to −12 eV, or −17 for Ti 3d, C 2p and Br 4p. A shell may have gaps between its marks, so its centre is a mean and needn't be a level. Weight in a distant band can pull a mark far out, and the centre too.", "The shares of the highest filled and the lowest empty state are means over any states that are degenerate with them. Those within 0.3 eV can differ, since a flatter band nearby can outweigh that state.", "The rest of the states lies in shells that aren't named, such as most elements' outer s, or in no orbital, as between the atoms. Most metals' empty p shells aren't projected on, so their neighbours' counts and shares take in part of that weight.", "These states are calculated without spin–orbit coupling, which would split Br 4p."], "caution": "The crystal's structure or ground state is in some doubt; see the notes after the results.", "values": {"filled_shells": {"Ti 3d": {"electrons_per_atom": 2.6, "centre_eV": null, "lower_mark_eV": null, "upper_mark_eV": -0.6}, "C 2p": {"electrons_per_atom": 3.1, "centre_eV": null, "lower_mark_eV": null, "upper_mark_eV": -1.6}, "H 1s": {"electrons_per_atom": 0.7, "centre_eV": -5.63, "lower_mark_eV": -9.0, "upper_mark_eV": -3.4}, "Br 4p": {"electrons_per_atom": 5.5, "centre_eV": -1.79, "lower_mark_eV": -2.6, "upper_mark_eV": -0.6}}, "shares_within_0.3_eV_of_the_valence_band_top_percent": {"C 2p": 59, "Br 4p": 30, "Ti 3d": 10, "the rest": 1}, "shares_within_0.3_eV_of_the_conduction_band_bottom_percent": {"Ti 3d": 72, "C 2p": 13, "Br 4p": 12, "H 1s": 1, "the rest": 2}, "shares_of_the_highest_filled_state_percent": {"C 2p": 57, "Br 4p": 30, "Ti 3d": 12, "the rest": 1}, "shares_of_the_lowest_empty_state_percent": {"Ti 3d": 72, "C 2p": 14, "Br 4p": 11, "H 1s": 1, "the rest": 3}}, "structure": {"cell": {"a": 13.058, "b": 9.601, "c": 10.814, "beta": 112.33}, "sites": [["Ti", "4e", 0, 0.1817, 0.25], ["C", "4e", 0, 0.4984, 0.25], ["C", "8f", 0.0155, 0.3932, 0.1533], ["C", "8f", 0.0237, 0.2002, 0.4837], ["C", "8f", 0.0709, 0.3169, 0.4443], ["C", "8f", 0.0903, 0.2008, 0.0917], ["C", "8f", 0.1024, 0.4109, 0.8145], ["C", "8f", 0.1148, 0.3177, 0.1781], ["H", "8f", 0.0679, 0.1236, 0.5579], ["H", "8f", 0.0905, 0.3403, 0.8869], ["H", "8f", 0.1166, 0.3487, 0.738], ["H", "8f", 0.1491, 0.125, 0.0858], ["H", "8f", 0.158, 0.3433, 0.4827], ["H", "8f", 0.1766, 0.4722, 0.8666], ["H", "8f", 0.1957, 0.3438, 0.2508], ["Br", "8f", 0.1533, 0.008, 0.3473]], "relaxed_in": "r²SCAN+rVV10", "starting_structure": "a measured one from the Crystallography Open Database"}, "ground_state": {"method": "r²SCAN+rVV10", "program": "our DFT code", "energy_above_hull_meV_per_atom": 114, "magnetic_order": "none"}, "notes_on_the_results": {"notes": ["Part of Ti 3d lies far down, among the s bands, which pull its lower mark down to −7.2 eV, and can pull its centre too, which comes out at −2.01 eV, so neither is given as a value.", "Part of C 2p lies far down, among the s bands, which pull its lower mark down to −10.7 eV, and can pull its centre too, which comes out at −5.17 eV, so neither is given as a value.", "The remaining notes are on the crystal's structure and ground state.", "In our tests on crystals of molecules, so narrow a gap in r²SCAN+rVV10 was typically 25 to 40% narrower than HSE06's."]}, "run_times": {"this_property": ["Our DFT code, r²SCAN+rVV10 single point with density of states (60 atoms, 48 k-points, 384-point k-mesh for the density of states): 97 s on 16 vCPUs (AMD EPYC)."]}}